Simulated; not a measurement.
{"material": "amorphous ZrO₂ on InGaAs₂", "family": "amorphous insulators on silicon, germanium and other cubic channels", "design": {"channel": "InGaAs2", "host": "Zr", "guest": null, "share": 0.4, "nitrogen": 0}, "what": "one periodic stack of amorphous ZrO₂ and InGaAs₂(001), with two interfaces", "formula": "Ga24In24Zr46As40O104", "method": "A stack is periodic, with two abrupt interfaces on InGaAs₂(001), and has no native oxide, interlayer, hydrogen or fixed charge. Both of the channel's faces end in Ga and In. The insulator has just enough extra anions to take the electrons of the faces' cut bonds. The channel is an unstrained, ordered cell of eight atoms, and not a random alloy. The insulator was melted and quenched between the faces by the learned potential PET-MAD, with every mass set to 25 u, under restraints that keep the channel whole, its back bonds free of anions, the anions apart and the film unpolarised. Then r²SCAN relaxed it for up to about eight steps at one k-point, with the channel's inner planes held, and lined up the two sides by the potentials at their atoms. The insulator's edges are medians over 6 cells of the glass alone, which PET-MAD quenched and r²SCAN relaxed. They are from PBE0 with 1/ε∞ of exact exchange, in one snapshot of PET-MAD's zero-point and 300 K vibrations. The channel's edges are HSE06's at r²SCAN's lattice, with the valence edge raised as spin–orbit coupling raises r²SCAN's. The code is our DFT code, but for the channel's lattice and spin–orbit shift and the glass's ε∞, which are VASP's.", "check_against_measurements": {"summary": "This method failed its check, against internal photoemission from one group on 12 channels and photoemission from seven groups on silicon. Between channels, a change in the insulator's conduction edge over the channel's valence edge was 0.68 eV off (root mean square), where 0.5 was allowed and predicting no change gives 0.70. A change of insulator was 0.69 eV off for electrons, against 0.64, and 0.87 for holes, against 0.92. Without silica, both were about twice as far off as predicting no change. Against internal photoemission, the conduction edges of insulators other than silica lay 0.5 eV too low on silicon, on average, and 0.5 eV too high on germanium. Barriers for holes were 0.7 eV too high on average, and Al₂O₃'s and HfO₂'s on silicon 0.9 to 2.3 eV too high. Nine of the alloy channels weren't compared, SiGe among them. The channel's gap, which the barrier for electrons subtracts, is unchecked, as are the density, the permittivity and the bonds.", "properties": {}}, "caveats": ["The potential feels no long-range field, and it sets where the ions near the interface end up, and so the interface's dipole. Melting eight pairs again in r²SCAN moved their mean barriers by up to 0.7 eV, and the standard errors leave that out.", "A stack has a gap if r²SCAN gives it over 0.3 eV at its one k-point. The others are averaged in, and the mean is unsound if they are the majority.", "By our own rule, a cell is partly crystallised if its cations' strongest Bragg peak is over half a perfect crystal's. Glassy ones have 0.15 to 0.4 of it, and some lie between.", "The hybrid's gaps of these glasses can miss those of real films by about 2 eV either way. Silica's is 9.9 eV against a measured 8.9 (Afanas'ev and Stesmans, 2000)."], "this_stack": {"electron_barrier_ev": 1.999, "hole_barrier_ev": 2.928, "r2scan_gap_at_one_k_point_ev": 1.281}, "mean_of_all_stacks": {"electron_barrier_ev": 2.335, "hole_barrier_ev": 2.592, "percent_with_a_gap": 100.0}, "partly_crystallised": false, "strongest_bragg_peak_of_the_cations": 0.333, "mean_atom_of_the_channel_faces": {"bonds_to_insulator_anions": 2.188, "bonds_to_insulator_cations": 0.062, "bonds_along_the_face": 0.0, "share_with_under_four_bonds": 0.0}, "largest_force_left_ev_angstrom": 0.397, "quench_ps": 13.8, "structure_from_learned_potential": {"lattice_angstrom": [[11.782, 0.0, 0.0], [0.0, 11.782, 0.0], [0.0, 0.0, 31.759]], "sites_fractional": [["Ga", 0.0044, 0.9848, 0.456], ["In", 0.2851, 0.2703, 0.4672], ["Ga", 0.9947, 0.4985, 0.4597], ["In", 0.214, 0.713, 0.4634], ["Ga", 0.5103, 0.9611, 0.4842], ["In", 0.7058, 0.2074, 0.465], ["Ga", 0.493, 0.4851, 0.4604], ["In", 0.7895, 0.776, 0.4655], ["As", 0.1205, 0.3699, 0.4205], ["As", 0.3971, 0.1228, 0.4216], ["As", 0.122, 0.8651, 0.4128], ["As", 0.3839, 0.6259, 0.4199], ["As", 0.6133, 0.3642, 0.4166], ["As", 0.8859, 0.1303, 0.4198], ["As", 0.6186, 0.8752, 0.4223], ["As", 0.8809, 0.6248, 0.4142], ["Ga", 0.002, 0.2531, 0.372], ["In", 0.2589, 0.0108, 0.3724], ["Ga", 0.9972, 0.7458, 0.3685], ["In", 0.2482, 0.4979, 0.3717], ["Ga", 0.4916, 0.2444, 0.3705], ["In", 0.7499, 0.0008, 0.3726], ["Ga", 0.5041, 0.7546, 0.373], ["In", 0.7468, 0.497, 0.3707], ["As", 0.1151, 0.125, 0.3246], ["As", 0.385, 0.375, 0.3246], ["As", 0.1151, 0.625, 0.3246], ["As", 0.385, 0.875, 0.3246], ["As", 0.6151, 0.125, 0.3246], ["As", 0.885, 0.375, 0.3246], ["As", 0.6151, 0.625, 0.3246], ["As", 0.885, 0.875, 0.3246], ["Ga", 0.0, 0.0, 0.2782], ["In", 0.25, 0.25, 0.2782], ["Ga", 0.0, 0.5, 0.2782], ["In", 0.25, 0.75, 0.2782], ["Ga", 0.5, 0.0, 0.2782], ["In", 0.75, 0.25, 0.2782], ["Ga", 0.5, 0.5, 0.2782], ["In", 0.75, 0.75, 0.2782], ["As", 0.1151, 0.375, 0.2319], ["As", 0.385, 0.125, 0.2319], ["As", 0.1151, 0.875, 0.2319], ["As", 0.385, 0.625, 0.2319], ["As", 0.6151, 0.375, 0.2319], ["As", 0.885, 0.125, 0.2319], ["As", 0.6151, 0.875, 0.2319], ["As", 0.885, 0.625, 0.2319], ["Ga", 0.0, 0.25, 0.1855], ["In", 0.25, 0.0, 0.1855], ["Ga", 0.0, 0.75, 0.1855], ["In", 0.25, 0.5, 0.1855], ["Ga", 0.5, 0.25, 0.1855], ["In", 0.75, 0.0, 0.1855], ["Ga", 0.5, 0.75, 0.1855], ["In", 0.75, 0.5, 0.1855], ["As", 0.1151, 0.125, 0.1391], ["As", 0.385, 0.375, 0.1391], ["As", 0.1151, 0.625, 0.1391], ["As", 0.385, 0.875, 0.1391], ["As", 0.6151, 0.125, 0.1391], ["As", 0.885, 0.375, 0.1391], ["As", 0.6151, 0.625, 0.1391], ["As", 0.885, 0.875, 0.1391], ["Ga", 0.002, 0.0021, 0.0909], ["In", 0.2456, 0.2576, 0.0884], ["Ga", 0.0, 0.4959, 0.0922], ["In", 0.2462, 0.7557, 0.0929], ["Ga", 0.5007, 0.0072, 0.0908], ["In", 0.7498, 0.2549, 0.0886], ["Ga", 0.4927, 0.5063, 0.0938], ["In", 0.7467, 0.753, 0.0926], ["As", 0.0907, 0.3662, 0.0434], ["As", 0.3993, 0.1419, 0.0418], ["As", 0.1314, 0.893, 0.0447], ["As", 0.3692, 0.6221, 0.0457], ["As", 0.6158, 0.4028, 0.0454], ["As", 0.8848, 0.1194, 0.0389], ["As", 0.6094, 0.8757, 0.0445], ["As", 0.8824, 0.6291, 0.0451], ["Ga", 0.0106, 0.1715, 0.9776], ["In", 0.2649, 0.0286, 0.9919], ["Ga", 0.0151, 0.754, 0.007], ["In", 0.2034, 0.5181, 0.0036], ["Ga", 0.4943, 0.2962, 0.9972], ["In", 0.7749, 0.9597, 0.9971], ["Ga", 0.4729, 0.7602, 0.0029], ["In", 0.7106, 0.5612, 0.9957], ["O", 0.9512, 0.5756, 0.7365], ["O", 0.468, 0.9976, 0.7274], ["Zr", 0.6672, 0.3628, 0.9102], ["Zr", 0.2449, 0.5399, 0.8019], ["O", 0.0821, 0.487, 0.6686], ["O", 0.3178, 0.8612, 0.5886], ["O", 0.6659, 0.0504, 0.8553], ["O", 0.1805, 0.0395, 0.5877], ["Zr", 0.348, 0.0842, 0.7676], ["O", 0.0051, 0.103, 0.7553], ["O", 0.5259, 0.4785, 0.8943], ["O", 0.5585, 0.301, 0.86], ["O", 0.394, 0.3987, 0.4937], ["Zr", 0.2299, 0.9425, 0.5372], ["O", 0.4892, 0.8276, 0.8931], ["O", 0.0167, 0.7794, 0.7053], ["O", 0.3235, 0.0404, 0.9232], ["O", 0.7432, 0.2255, 0.6127], ["O", 0.4117, 0.6225, 0.5634], ["O", 0.8938, 0.382, 0.7618], ["O", 0.494, 0.2634, 0.5659], ["Zr", 0.9128, 0.9952, 0.545], ["Zr", 0.2161, 0.8109, 0.8163], ["Zr", 0.2659, 0.1202, 0.87], ["O", 0.7857, 0.2618, 0.8823], ["O", 0.6983, 0.8583, 0.8221], ["O", 0.8799, 0.9235, 0.4853], ["O", 0.3424, 0.0816, 0.6525], ["O", 0.5737, 0.4651, 0.6003], ["Zr", 0.8374, 0.1132, 0.6522], ["Zr", 0.6639, 0.7051, 0.7943], ["Zr", 0.0435, 0.9554, 0.7318], ["O", 0.2603, 0.5976, 0.6412], ["O", 0.5758, 0.6704, 0.9689], ["Zr", 0.6368, 0.141, 0.5611], ["O", 0.2164, 0.0575, 0.7257], ["O", 0.5515, 0.8282, 0.5139], ["O", 0.0892, 0.1563, 0.8626], ["Zr", 0.0639, 0.4397, 0.7333], ["Zr", 0.8369, 0.6077, 0.8834], ["Zr", 0.6291, 0.2167, 0.732], ["O", 0.2616, 0.2974, 0.8877], ["O", 0.9547, 0.1706, 0.5488], ["Zr", 0.3029, 0.869, 0.9136], ["O", 0.3295, 0.9169, 0.7816], ["O", 0.0805, 0.6121, 0.4847], ["O", 0.7109, 0.35, 0.704], ["Zr", 0.5628, 0.6866, 0.5433], ["O", 0.966, 0.7289, 0.8959], ["O", 0.7995, 0.4417, 0.5945], ["Zr", 0.823, 0.3371, 0.8202], ["Zr", 0.6718, 0.3768, 0.6388], ["O", 0.2076, 0.5113, 0.8641], ["Zr", 0.788, 0.8321, 0.7028], ["O", 0.098, 0.661, 0.8076], ["O", 0.4257, 0.8627, 0.6666], ["Zr", 0.1409, 0.1635, 0.6801], ["O", 0.6847, 0.6956, 0.5835], ["O", 0.9431, 0.0617, 0.9387], ["O", 0.6563, 0.8847, 0.6728], ["O", 0.9769, 0.1942, 0.6618], ["Zr", 0.4564, 0.4327, 0.5564], ["O", 0.775, 0.6912, 0.7394], ["O", 0.9586, 0.6198, 0.595], ["Zr", 0.3484, 0.4428, 0.9126], ["O", 0.6035, 0.2766, 0.9555], ["O", 0.2262, 0.1683, 0.8021], ["O", 0.9092, 0.8404, 0.9755], ["O", 0.1033, 0.9813, 0.667], ["O", 0.912, 0.0095, 0.6107], ["O", 0.2194, 0.225, 0.525], ["O", 0.2418, 0.9515, 0.8558], ["O", 0.6813, 0.1095, 0.6862], ["O", 0.5538, 0.7626, 0.7519], ["Zr", 0.1519, 0.666, 0.6869], ["O", 0.2227, 0.7424, 0.8757], ["Zr", 0.0127, 0.6853, 0.5415], ["O", 0.2062, 0.2531, 0.6296], ["O", 0.1417, 0.7818, 0.6294], ["O", 0.3679, 0.8462, 0.9724], ["O", 0.7478, 0.5103, 0.9328], ["O", 0.8424, 0.6633, 0.8195], ["Zr", 0.559, 0.4581, 0.8237], ["O", 0.2522, 0.7987, 0.7024], ["O", 0.1894, 0.5628, 0.736], ["O", 0.8634, 0.6921, 0.5157], ["Zr", 0.1187, 0.1958, 0.57], ["O", 0.12, 0.2778, 0.724], ["O", 0.7448, 0.5337, 0.6679], ["O", 0.1592, 0.1558, 0.974], ["O", 0.0466, 0.3565, 0.5814], ["O", 0.9887, 0.5149, 0.8939], ["O", 0.1595, 0.5705, 0.5679], ["O", 0.1331, 0.8864, 0.9319], ["O", 0.8694, 0.8875, 0.7634], ["Zr", 0.9601, 0.7161, 0.7767], ["O", 0.8937, 0.9667, 0.6878], ["O", 0.7221, 0.9468, 0.9358], ["O", 0.1815, 0.4712, 0.9385], ["Zr", 0.4055, 0.8258, 0.7362], ["Zr", 0.9712, 0.8946, 0.9199], ["Zr", 0.2692, 0.9211, 0.6471], ["Zr", 0.5716, 0.1635, 0.8242], ["O", 0.7489, 0.0193, 0.5549], ["O", 0.0826, 0.0066, 0.5074], ["Zr", 0.923, 0.153, 0.8846], ["O", 0.3323, 0.3945, 0.5968], ["O", 0.0791, 0.8642, 0.7833], ["O", 0.3592, 0.9693, 0.501], ["O", 0.3681, 0.6171, 0.9192], ["O", 0.3995, 0.4625, 0.8075], ["Zr", 0.2688, 0.6902, 0.5876], ["O", 0.5195, 0.2842, 0.6601], ["Zr", 0.9871, 0.8654, 0.6356], ["O", 0.7459, 0.4673, 0.8517], ["O", 0.9893, 0.2746, 0.9306], ["O", 0.6845, 0.0928, 0.7739], ["O", 0.415, 0.1012, 0.8327], ["O", 0.1903, 0.7717, 0.5282], ["Zr", 0.5341, 0.9976, 0.6675], ["Zr", 0.6502, 0.8922, 0.8862], ["O", 0.3896, 0.382, 0.9672], ["O", 0.4786, 0.2043, 0.7617], ["O", 0.9216, 0.4225, 0.5025], ["O", 0.5321, 0.0832, 0.6099], ["O", 0.7348, 0.2624, 0.527], ["O", 0.3199, 0.7001, 0.7855], ["Zr", 0.801, 0.0002, 0.8084], ["Zr", 0.8796, 0.3395, 0.5524], ["O", 0.85, 0.7621, 0.6491], ["O", 0.6658, 0.3047, 0.7911], ["Zr", 0.5295, 0.6546, 0.9063], ["O", 0.5616, 0.631, 0.8375], ["Zr", 0.1179, 0.6296, 0.9075], ["O", 0.138, 0.3998, 0.7888], ["Zr", 0.7831, 0.5056, 0.7307], ["Zr", 0.8019, 0.6134, 0.6144], ["Zr", 0.4058, 0.2255, 0.6209], ["O", 0.566, 0.5423, 0.5086], ["Zr", 0.1659, 0.4491, 0.6146], ["O", 0.6579, 0.5265, 0.7726], ["Zr", 0.0946, 0.3645, 0.8939], ["O", 0.9902, 0.8483, 0.5685], ["O", 0.1057, 0.6595, 0.972], ["O", 0.8787, 0.163, 0.8176], ["Zr", 0.0699, 0.2231, 0.7961], ["O", 0.7078, 0.7243, 0.8939], ["O", 0.9881, 0.3333, 0.8426], ["O", 0.8976, 0.9762, 0.8642], ["O", 0.5877, 0.0957, 0.4987]]}, "structure_after_r2scan": {"lattice_angstrom": [[11.782, 0.0, 0.0], [0.0, 11.782, 0.0], [0.0, 0.0, 31.759]], "sites_fractional": [["Ga", 0.0058, 0.9763, 0.4602], ["In", 0.2798, 0.2572, 0.4716], ["Ga", 0.9934, 0.4895, 0.4581], ["In", 0.2133, 0.7024, 0.4635], ["Ga", 0.5275, 0.9376, 0.4849], ["In", 0.7105, 0.195, 0.4653], ["Ga", 0.4923, 0.4688, 0.4635], ["In", 0.7806, 0.7658, 0.4698], ["As", 0.1224, 0.3609, 0.4216], ["As", 0.3985, 0.1188, 0.4235], ["As", 0.1218, 0.8596, 0.415], ["As", 0.3878, 0.6176, 0.4227], ["As", 0.6136, 0.3539, 0.4181], ["As", 0.8909, 0.1234, 0.4217], ["As", 0.6228, 0.8656, 0.4207], ["As", 0.8778, 0.6218, 0.4158], ["Ga", 0.0018, 0.2502, 0.3718], ["In", 0.258, 0.0085, 0.3738], ["Ga", 0.9944, 0.7434, 0.3694], ["In", 0.2475, 0.4946, 0.3727], ["Ga", 0.4882, 0.2412, 0.371], ["In", 0.751, 0.9997, 0.3727], ["Ga", 0.5017, 0.75, 0.3725], ["In", 0.7437, 0.4936, 0.3716], ["As", 0.1151, 0.125, 0.3246], ["As", 0.385, 0.375, 0.3246], ["As", 0.1151, 0.625, 0.3246], ["As", 0.385, 0.875, 0.3246], ["As", 0.6151, 0.125, 0.3246], ["As", 0.885, 0.375, 0.3246], ["As", 0.6151, 0.625, 0.3246], ["As", 0.885, 0.875, 0.3246], ["Ga", 0.0, 0.0, 0.2782], ["In", 0.25, 0.25, 0.2782], ["Ga", 0.0, 0.5, 0.2782], ["In", 0.25, 0.75, 0.2782], ["Ga", 0.5, 0.0, 0.2782], ["In", 0.75, 0.25, 0.2782], ["Ga", 0.5, 0.5, 0.2782], ["In", 0.75, 0.75, 0.2782], ["As", 0.1151, 0.375, 0.2319], ["As", 0.385, 0.125, 0.2319], ["As", 0.1151, 0.875, 0.2319], ["As", 0.385, 0.625, 0.2319], ["As", 0.6151, 0.375, 0.2319], ["As", 0.885, 0.125, 0.2319], ["As", 0.6151, 0.875, 0.2319], ["As", 0.885, 0.625, 0.2319], ["Ga", 0.0, 0.25, 0.1855], ["In", 0.25, 0.0, 0.1855], ["Ga", 0.0, 0.75, 0.1855], ["In", 0.25, 0.5, 0.1855], ["Ga", 0.5, 0.25, 0.1855], ["In", 0.75, 0.0, 0.1855], ["Ga", 0.5, 0.75, 0.1855], ["In", 0.75, 0.5, 0.1855], ["As", 0.1151, 0.125, 0.1391], ["As", 0.385, 0.375, 0.1391], ["As", 0.1151, 0.625, 0.1391], ["As", 0.385, 0.875, 0.1391], ["As", 0.6151, 0.125, 0.1391], ["As", 0.885, 0.375, 0.1391], ["As", 0.6151, 0.625, 0.1391], ["As", 0.885, 0.875, 0.1391], ["Ga", 0.003, 0.9997, 0.0905], ["In", 0.247, 0.2536, 0.0878], ["Ga", 0.0022, 0.4937, 0.092], ["In", 0.2491, 0.7519, 0.0931], ["Ga", 0.5017, 0.0052, 0.0906], ["In", 0.7517, 0.2517, 0.0887], ["Ga", 0.495, 0.5041, 0.0936], ["In", 0.7484, 0.7508, 0.0923], ["As", 0.0896, 0.3599, 0.0437], ["As", 0.4001, 0.1368, 0.0415], ["As", 0.1326, 0.8872, 0.0452], ["As", 0.3697, 0.6157, 0.046], ["As", 0.6177, 0.3976, 0.0458], ["As", 0.8844, 0.1157, 0.0389], ["As", 0.6087, 0.8714, 0.0441], ["As", 0.8837, 0.6237, 0.0453], ["Ga", 0.013, 0.1636, 0.9779], ["In", 0.2668, 0.0155, 0.9925], ["Ga", 0.0203, 0.7454, 0.0075], ["In", 0.2102, 0.5054, 0.0033], ["Ga", 0.4934, 0.2925, 0.9979], ["In", 0.7777, 0.9517, 0.9976], ["Ga", 0.473, 0.7524, 0.003], ["In", 0.7122, 0.5539, 0.9964], ["O", 0.951, 0.5679, 0.7361], ["O", 0.4756, 0.9834, 0.729], ["Zr", 0.672, 0.3486, 0.9101], ["Zr", 0.248, 0.5301, 0.8026], ["O", 0.0875, 0.4651, 0.6701], ["O", 0.3319, 0.8347, 0.5872], ["O", 0.6708, 0.036, 0.8536], ["O", 0.2076, 0.0139, 0.5901], ["Zr", 0.3544, 0.0839, 0.7647], ["O", 0.0424, 0.0765, 0.7524], ["O", 0.5295, 0.4652, 0.8962], ["O", 0.5649, 0.2894, 0.8599], ["O", 0.3912, 0.3846, 0.4975], ["Zr", 0.2444, 0.9231, 0.5379], ["O", 0.4945, 0.8163, 0.8949], ["O", 0.019, 0.7619, 0.701], ["O", 0.3196, 0.0299, 0.9241], ["O", 0.7394, 0.2215, 0.6129], ["O", 0.414, 0.602, 0.5648], ["O", 0.8898, 0.3824, 0.764], ["O", 0.5004, 0.2472, 0.5684], ["Zr", 0.9151, 0.9814, 0.5475], ["Zr", 0.2123, 0.8043, 0.8158], ["Zr", 0.274, 0.1107, 0.8693], ["O", 0.7909, 0.2444, 0.8818], ["O", 0.7068, 0.8418, 0.8228], ["O", 0.8775, 0.9136, 0.4891], ["O", 0.3677, 0.0523, 0.6503], ["O", 0.5672, 0.4475, 0.6049], ["Zr", 0.8302, 0.0892, 0.6425], ["Zr", 0.6607, 0.6937, 0.7939], ["Zr", 0.026, 0.9255, 0.7305], ["O", 0.2592, 0.5781, 0.6398], ["O", 0.5764, 0.6601, 0.9702], ["Zr", 0.6407, 0.1324, 0.5628], ["O", 0.2597, 0.1244, 0.7176], ["O", 0.5849, 0.8061, 0.5129], ["O", 0.0985, 0.1421, 0.8645], ["Zr", 0.063, 0.4347, 0.7348], ["Zr", 0.8388, 0.5937, 0.8851], ["Zr", 0.6345, 0.2041, 0.7286], ["O", 0.2685, 0.2854, 0.8894], ["O", 0.9521, 0.1577, 0.5451], ["Zr", 0.3038, 0.8579, 0.9132], ["O", 0.3008, 0.9166, 0.7729], ["O", 0.0776, 0.6038, 0.4841], ["O", 0.7097, 0.3446, 0.7048], ["Zr", 0.5664, 0.6664, 0.5445], ["O", 0.9653, 0.7155, 0.8989], ["O", 0.7998, 0.4291, 0.5935], ["Zr", 0.8271, 0.3234, 0.8201], ["Zr", 0.6792, 0.369, 0.639], ["O", 0.2118, 0.4991, 0.8649], ["Zr", 0.7901, 0.8098, 0.6978], ["O", 0.097, 0.6436, 0.8093], ["O", 0.4287, 0.8451, 0.6685], ["Zr", 0.1173, 0.1535, 0.6847], ["O", 0.6753, 0.6742, 0.5885], ["O", 0.9484, 0.0533, 0.939], ["O", 0.6549, 0.8606, 0.6719], ["O", 0.9489, 0.1808, 0.6645], ["Zr", 0.4526, 0.4159, 0.5595], ["O", 0.7727, 0.68, 0.7402], ["O", 0.9706, 0.5943, 0.5942], ["Zr", 0.3524, 0.4337, 0.9127], ["O", 0.6009, 0.27, 0.9557], ["O", 0.2315, 0.1571, 0.8032], ["O", 0.9139, 0.8354, 0.9777], ["O", 0.1198, 0.9685, 0.6744], ["O", 0.9769, 0.0146, 0.6084], ["O", 0.2212, 0.2012, 0.53], ["O", 0.2562, 0.9378, 0.8547], ["O", 0.6877, 0.0889, 0.6848], ["O", 0.5455, 0.7515, 0.7556], ["Zr", 0.1566, 0.6498, 0.685], ["O", 0.2194, 0.7329, 0.8755], ["Zr", 0.0091, 0.6669, 0.5404], ["O", 0.1898, 0.225, 0.6323], ["O", 0.1488, 0.769, 0.6274], ["O", 0.3671, 0.8387, 0.9729], ["O", 0.7506, 0.4967, 0.9343], ["O", 0.8434, 0.6475, 0.8216], ["Zr", 0.5634, 0.4458, 0.8241], ["O", 0.2547, 0.778, 0.7015], ["O", 0.1926, 0.5548, 0.7367], ["O", 0.8526, 0.6755, 0.5209], ["Zr", 0.1138, 0.1622, 0.5725], ["O", 0.0782, 0.2684, 0.7287], ["O", 0.757, 0.5248, 0.6667], ["O", 0.1611, 0.1483, 0.9814], ["O", 0.0461, 0.3303, 0.5821], ["O", 0.9918, 0.5019, 0.8937], ["O", 0.1676, 0.5413, 0.5658], ["O", 0.1337, 0.8773, 0.932], ["O", 0.8642, 0.8802, 0.7586], ["Zr", 0.9586, 0.6964, 0.7795], ["O", 0.8934, 0.9462, 0.6806], ["O", 0.731, 0.9349, 0.9354], ["O", 0.184, 0.4611, 0.9388], ["Zr", 0.4009, 0.8172, 0.7359], ["Zr", 0.9709, 0.8846, 0.9208], ["Zr", 0.2784, 0.9056, 0.6439], ["Zr", 0.5779, 0.1532, 0.8226], ["O", 0.7695, 0.0189, 0.5796], ["O", 0.0861, 0.9915, 0.514], ["Zr", 0.9324, 0.1401, 0.8833], ["O", 0.3326, 0.3673, 0.6015], ["O", 0.0655, 0.8442, 0.7846], ["O", 0.3777, 0.9409, 0.5026], ["O", 0.3715, 0.608, 0.9197], ["O", 0.4024, 0.4541, 0.8097], ["Zr", 0.2679, 0.6678, 0.5859], ["O", 0.5247, 0.2563, 0.6654], ["Zr", 0.9985, 0.8538, 0.6338], ["O", 0.7486, 0.4515, 0.853], ["O", 0.9966, 0.2649, 0.9306], ["O", 0.6908, 0.0824, 0.7731], ["O", 0.4224, 0.093, 0.8327], ["O", 0.1877, 0.7562, 0.5299], ["Zr", 0.5375, 0.9819, 0.6679], ["Zr", 0.6553, 0.8795, 0.8866], ["O", 0.3863, 0.3814, 0.9699], ["O", 0.4906, 0.1959, 0.7624], ["O", 0.9254, 0.418, 0.5035], ["O", 0.5443, 0.0679, 0.6103], ["O", 0.7385, 0.2491, 0.5273], ["O", 0.3191, 0.6957, 0.788], ["Zr", 0.8005, 0.9881, 0.8078], ["Zr", 0.8851, 0.3273, 0.5512], ["O", 0.8574, 0.7491, 0.6438], ["O", 0.6726, 0.2932, 0.7909], ["Zr", 0.5336, 0.6431, 0.9072], ["O", 0.5671, 0.6178, 0.8395], ["Zr", 0.1185, 0.6182, 0.9082], ["O", 0.1459, 0.3887, 0.7889], ["Zr", 0.7816, 0.4959, 0.7309], ["Zr", 0.8099, 0.5993, 0.6117], ["Zr", 0.4141, 0.204, 0.6241], ["O", 0.5686, 0.5189, 0.5125], ["Zr", 0.165, 0.4243, 0.6141], ["O", 0.6555, 0.5166, 0.7729], ["Zr", 0.1001, 0.3531, 0.8932], ["O", 0.9786, 0.8273, 0.5693], ["O", 0.1098, 0.6497, 0.9726], ["O", 0.8926, 0.1475, 0.8139], ["Zr", 0.0772, 0.2114, 0.794], ["O", 0.7113, 0.7122, 0.8962], ["O", 0.9934, 0.3165, 0.8426], ["O", 0.9009, 0.9654, 0.8643], ["O", 0.6113, 0.0664, 0.5032]]}, "definitions": "The barrier for holes is the channel's valence edge less the insulator's, and that for electrons is the insulator's conduction edge less the channel's. By our own rule, the glass's valence edge passes over one filled level for every 20 anions, which in oxides usually puts it 0.2 to 0.7 eV under the highest, and with nitrogen can put it further. Its conduction edge passes over up to as many empty levels that are spread over fewer than ten atoms.", "run_times": ["r²SCAN and HSE06 on the channel's crystal in our DFT code (8 atoms): 279 s on 16 vCPUs (AMD EPYC).", "melt, quench and vibrations of the glass with PET-MAD, 6 runs (99 atoms): 888 to 1,535 s each on 4 vCPUs (AMD EPYC, Intel Xeon).", "r²SCAN relaxation of the glass in our DFT code, 6 runs (99 atoms): 70 to 394 s each on 16 vCPUs (AMD EPYC, Intel Xeon).", "levels of the glass in our DFT code, once with HSE06 and twice with dielectric-dependent PBE0, 6 runs (99 atoms): 195 to 486 s each on 16 vCPUs (AMD EPYC, Intel Xeon).", "melt and quench of the insulator on the channel with PET-MAD, 10 runs (238 atoms): 619 to 1,355 s each on 16 vCPUs (AMD EPYC, Intel Xeon).", "r²SCAN relaxation of the stack in our DFT code, 10 runs (238 atoms): 275 to 543 s each on 16 vCPUs (AMD EPYC, Intel Xeon)."]}